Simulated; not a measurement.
{"formula": "Ba5Re3O15Cl", "space_group": "P6_3cm", "property": "point defect", "of": {"defect": "interstitial O"}, "method": {"name": "r²SCAN supercell at one k-point, searched from several starting structures in PBEsol, corrected for its size, and set against HSE06's band edges", "program": "VASP 6.6.1, with our DFT code for the band edges and the permittivity, and pydefect 0.10.1 for the correction"}, "notes": ["Charges from +2 to −2 were calculated, in a supercell of 96 atoms whose images lie 11.0 Å apart. There, at one mean-value k-point, away from Γ, VASP relaxed 16 defect structures with PBEsol, and then, with r²SCAN, the best at each charge that the defect held. A relaxation stops, often at its first step in the second functional, once it is predicted to gain under 4 meV more in the first or 8 meV in the second, and that gain is counted. One that runs out of steps may have up to 50 meV left. The size correction (after Kumagai and Oba) uses a static permittivity of 10.9 to 12.0 by axis.", "The band edges are HSE06's, by our DFT code, 4.1 eV apart. Aligned by the mean electrostatic potential, HSE06's valence-band top lies 0.75 eV below r²SCAN's, and its conduction-band bottom 0.34 eV above r²SCAN's, whose gap is 3.01 eV with the supercell's settings. These values leave out spin–orbit coupling, which narrows the ground state's gap by 0.03 eV. Unless it is said below, a deep level stays put while those edges move, so its depth changes by that edge's shift.", "Each charge's spin was chosen at a k-point that splits degenerate levels, and in PBEsol unless another came close there, so a higher one may be the true one. Only its likeliest places were calculated, so a lower one may have been missed. Only the nearest neighbours are listed, so longer bonds may be left out.", "The remaining notes are on the crystal's structure and ground state.", "The gap in r²SCAN is typically 20 to 30% too narrow, by our tests."], "caution": "Some of these results are doubtful; see the notes after them.", "values": {"stable_charges": null, "transition_levels": null, "formation_energy_with_fermi_level_at_valence_band_top_eV": null, "formation_energy_with_fermi_level_in_mid_gap_eV": null}, "structure": {"cell": {"a": 10.963, "c": 7.811}, "sites": [["Ba", "4b", "1/3", "2/3", 0], ["Ba", "6c", 0.2632, 0, 0.2396], ["Re", "6c", 0.3916, 0, 0.7946], ["O", "6c", 0.2965, 0, 0.6165], ["O", "12d", 0.1304, 0.5527, 0.2551], ["O", "12d", 0.1316, 0.3897, 0.9353], ["Cl", "2a", 0, 0, 0.4565]], "relaxed_in": "r²SCAN", "starting_structure": "a calculated one from the Materials Project"}, "ground_state": {"method": "r²SCAN", "program": "our DFT code", "energy_above_hull_meV_per_atom": 0, "magnetic_order": "none"}, "notes_on_the_results": {"notes": ["The defect's levels aren't settled, since at a charge of +2 and −2 a run didn't finish or didn't settle.", "The study goes on without counting those runs of the defect, so none of the numbers below is settled. That leaves no calculated state at a charge of +2, though one there may be stable. It may lie far lower, so any formation energy below may be far too high, and any charge beyond those that were calculated is a guess. As the Fermi level rises through the gap, the defect's charge goes from +1 to 0, then −1, then −2. (+1/0) lies 0.32 eV above the valence-band top and 3.78 eV below the conduction-band bottom. (0/−1) lies 2.81 eV above the valence-band top and 1.28 eV below the conduction-band bottom. (−1/−2) lies 4.01 eV above the valence-band top and 0.09 eV below the conduction-band bottom.", "At a charge of −2, it has 3 Ba at 2.47 Å and 2 Cl at 2.85 to 2.92 Å, and one Cl atom has moved 1.2 Å away from it. At a charge of −1, with one unpaired electron and 81% of the atoms' spin on one O, it has 2 Cl at 2.57 to 2.62 Å and 3 Ba at 2.70 Å, and one Cl atom has moved 0.8 Å away from it. At a charge of 0, it has 1 Cl at 1.69 Å. At a charge of +1, with one unpaired electron and 51% of the atoms' spin on two O and one Cl, it has 1 Cl at 1.62 Å, and one Cl atom has moved 0.8 Å away from it.", "Formation energy, not settled: 1.96 eV with the Fermi level in mid-gap (1.64 eV at the valence-band top and 0.59 eV at the conduction-band bottom), under the conditions of growth that favour the defect most, with a chemical potential, counted from the element at 0 K, of −1.10 eV for O, in equilibrium with O₂ gas at 1000 K and 1 bar. Under the conditions that favour it least, it costs 1.82 eV more.", "At a charge of −1 the defect can capture a hole from the valence-band top, which frees 2.81 eV. Its luminescence isn't settled, since its levels aren't, so these numbers are only for information. The atoms then move, by 5.4 amu^½ Å in mass-weighted distance, and give 2.25 eV to phonons, so the emission peaks at 0.56 eV. Of that relaxation, 0.25 eV is the correction for the cell's size, mostly for the ions' polarisation beyond it. The motion and its forces are only those within the cell. By the forces that set off that motion, the phonons' mean energy is 14 meV, and so the Huang–Rhys factor is 160. That makes the band 0.42 eV wide at half its height in the cold, and 0.81 eV at 300 K. The two states' parabolas cross 0.04 eV up, which is the classical barrier to capture without light. Any error in HSE06's gap passes into these energies.", "At a charge of +2 and −2 at least one starting structure didn't settle, or rearranged the whole cell, and is left out. That near the conduction-band bottom, and at so high a charge, (−1/−2) may not lie in the gap at all, given the error of the correction for the cell's size. Not every starting structure settled in the search for a distortion that traps a hole at a charge of −2, so a lower state at a charge of −1 may have been missed. (+1/0) lies inside r²SCAN's own valence band, and is in the gap only if it really stays put while that edge moves to HSE06's.", "These further numbers aren't settled. At a charge of −1 the search for a trapped hole found one that is bound by 3.17 eV, but its level reached the gap's other edge, where this method can't follow it. The distortion that traps the hole costs 0.18 eV, so that its light would peak at 0.75 eV."], "on_the_method": {"known_error": "This sort of defect wasn't checked systematically, but donors' levels deeper than 0.1 eV were 0.4 eV from measured ones on average, and anion vacancies' 0.6 eV; formation energies were 0.5 eV off for Schottky and Frenkel pairs, nearly all in halides, and a like calculation of neutral oxygen vacancies was 0.8 eV off."}}, "run_times": {"this_property": ["Our DFT code, r²SCAN single point (48 atoms, 3×3×3 k-mesh): 29 s on 4 vCPUs (AMD EPYC 9R45).", "Our DFT code, HSE06 single point with band energies (48 atoms, 12 k-points, bands at 1 k-point): 3.5 min on 32 vCPUs (Intel Xeon).", "Our DFT code, r²SCAN single point with band energies (48 atoms, 36 k-points, bands at 4 k-points): 27 s on 16 vCPUs (Intel Xeon).", "Our DFT code, r²SCAN DFPT Γ-point phonons, permittivity and Born charges with their ground state (48 atoms, 3×3×3 k-mesh, further k-points of its own for the field's response): 11 s on one H100 GPU.", "pydefect, finite-size charge corrections, 16 runs: 2 to 7 s each on 4 vCPUs (AMD EPYC), summing to 53 s.", "Its runs, timed or not, include those on the perfect crystal, and any on an element, but not those behind its hull of competing phases."]}}